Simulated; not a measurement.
{"formula": "Ca6MgAu2", "space_group": "Immm", "property": "relaxed structure and formation energy", "method": {"name": "r²SCAN", "program": "our DFT code", "known_error": "On alloys and other crystals with few anions or none in our tests, it missed measured formation enthalpies by 0.05 eV per atom and volumes by 1.5% on average. Its competing phases and elements may have used any of our builds. Put on one zero, their energies agreed within 0.13 meV per atom in nine of ten, but about one magnetic run in fifty ended in another state."}, "notes": ["A learned potential took the relaxation's first steps, and DFT finished it. No distortion of lower symmetry was looked for, except any that an order of spins or orbitals brings, so the crystal may be unstable against one.", "The values with spin–orbit coupling rest on a further run, with no atom moved. All the others leave it out. In our tests on six compounds, our DFT code and VASP differed by 0.01 eV per atom on average in the coupling's effect on the formation energy.", "The hull is built from a list of measured and predicted phases of these elements, in the same method. Most of those were relaxed by a learned potential and then loosely by DFT, which in a few left the potential's cell as it was.", "In our tests the cohesive energies of 22 transition metals missed by 0.4 eV per atom on average, and a compound carries its elements' errors in proportion.", "The states at the Fermi level are averaged over about 0.1 eV.", "A label such as Ca1 counts that element's sites, in the structure's order.", "The formation energy is relative to fcc Ca, hcp Mg and fcc Au.", "Our list of phases has no other structure of this formula, so none was compared."], "values": {"formation_energy_eV_per_atom": -0.445, "energy_above_hull_meV_per_atom": 22, "cohesive_energy_eV_per_atom": 2.78, "band_gap_eV": 0.0, "states_at_fermi_level_per_eV_per_atom": 0.79, "unenhanced_sommerfeld_coefficient_mJ_per_K2_per_mol_of_atoms": 1.86, "density_g_per_cm3": 3.83, "volume_Å3_per_atom": 31.75, "magnetic_order": "none", "formation_energy_with_spin_orbit_eV_per_atom": -0.456, "band_gap_with_spin_orbit_eV": 0.0, "states_at_fermi_level_with_spin_orbit_per_eV_per_atom": 0.79, "dimensions_of_bonding": 3, "is_polar": false, "nearest_neighbours_Å": {"Mg–Au": 2.98, "Ca–Au": 2.99, "Ca–Mg": 3.44}, "neighbours": {"Ca1": "2 Au at 2.99 and 3.34 Å, 2 Mg at 3.45 and 3.53 Å and 9 Ca at 3.68 to 4.07 Å", "Ca2": "3 Au (1 at 2.99 and 2 at 3.27 Å), 8 Ca at 3.59 to 3.88 Å and 1 Mg at 3.63 Å", "Ca3": "3 Au (2 at 3.12 and 1 at 3.15 Å), 2 Mg at 3.44 and 3.81 Å and 5 Ca (1 at 3.62, 2 at 3.76 and 2 at 3.87 Å)", "Mg1": "2 Au at 2.98 Å (180° apart) and 8 Ca (4 at 3.44 and 4 at 3.45 Å)", "Mg2": "12 Ca (4 at 3.53, 4 at 3.63 and 4 at 3.81 Å) [icosahedron]", "Au1": "1 Mg at 2.98 Å and 8 Ca (2 at 2.99, 2 at 3.15 and 4 at 3.27 Å)", "Au2": "8 Ca (2 at 2.99, 4 at 3.12 and 2 at 3.34 Å) and 1 Au at 3.10 Å"}, "lowest_mixture_of_other_formulas": [{"formula": "Ca5Au2", "space_group": "C2/c", "share_of_atoms": 0.583, "formation_energy_eV_per_atom": -0.573, "structure_is_from": "the Materials Project"}, {"formula": "Ca4MgAu", "space_group": "F-43m", "share_of_atoms": 0.333, "formation_energy_eV_per_atom": -0.368, "structure_is_from": "Alexandria"}, {"formula": "CaMg2", "space_group": "P6_3/mmc", "share_of_atoms": 0.083, "formation_energy_eV_per_atom": -0.131, "structure_is_from": "the Materials Project"}], "energy_above_that_mixture_meV_per_atom": 22}, "structure": {"cell": {"a": 9.874, "b": 10.077, "c": 11.489}, "sites": [["Ca", "8l", 0, 0.1975, 0.2457], ["Ca", "8m", 0.3184, 0, 0.3429], ["Ca", "8n", 0.2963, 0.1794, 0], ["Mg", "2a", 0, 0, 0], ["Mg", "2c", 0.5, 0.5, 0], ["Au", "4g", 0, 0.2954, 0], ["Au", "4j", 0.5, 0, 0.1348]], "relaxed_in": "r²SCAN", "before_relaxation": {"source": "a calculated one from the Alexandria database", "space_group": "Immm", "cell": {"a": 9.867, "b": 10.069, "c": 11.55}, "sites": [["Ca", "8l", 0, 0.197, 0.246], ["Ca", "8m", 0.3154, 0, 0.3422], ["Ca", "8n", 0.296, 0.1812, 0], ["Mg", "2a", 0, 0, 0], ["Mg", "2c", 0.5, 0.5, 0], ["Au", "4g", 0, 0.2982, 0], ["Au", "4j", 0.5, 0, 0.1355]]}}, "notes_on_the_results": {"notes": ["The relaxed crystal is itself among the listed phases, one from Alexandria.", "No moments survive from a start with parallel spins. The first, coarse run had moments, which died in the relaxation."]}, "run_times": {"relaxation_and_ground_state": ["The learned potential PET-MAD, first guess at the structure, which DFT may not use (18 atoms): 17 s on 4 vCPUs (AMD EPYC).", "Our DFT code, r²SCAN single point, 2 runs (18 atoms): 14 s (72 k-points, light settings) and 42 s (16 k-points, spin-polarised) on 4 vCPUs.", "Our DFT code, r²SCAN single point, 2 runs (18 atoms): 13 s (192 k-points) and 23 s (72 k-points, spin-polarised, light settings) on 16 vCPUs.", "Our DFT code, r²SCAN relaxation, 2 runs (18 atoms, 72 k-points, spin-polarised, 3 steps): 37 to 40 s each on 16 vCPUs (AMD EPYC).", "Our DFT code, r²SCAN single point with band energies (18 atoms, 96 k-points, bands at 90 k-points): 27 s on 16 vCPUs (AMD EPYC).", "Our DFT code, r²SCAN single point with density of states (18 atoms, 32 k-points, 256-point k-mesh for the density of states): 15 s on 16 vCPUs (AMD EPYC).", "Our DFT code, r²SCAN+SOC single point with density of states (18 atoms, 32 k-points, 256-point k-mesh for the density of states): 49 s on 16 vCPUs (AMD EPYC).", "Together these used 59 vCPU-minutes."]}}